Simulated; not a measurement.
{"title": "The binding of Cu–B pairs in Mo", "host": {"structure": "body-centred cubic", "space_group": "Im-3m (229)", "sites_in_the_supercell": 108, "its_shortest_side_Å": 13.4}, "method": "Plane-wave PAW DFT in VASP 6.6.1, at 0 K and with no zero-point energy, in one periodic supercell of the ideal crystal. The learned potential PET-MAD proposed starts, and r²SCAN relaxed them. PBEsol and RPBE are single points on those structures, scaled to each one's own volume, and might themselves prefer others. All three share r²SCAN's corrections for a denser k-mesh and for elastic images. Relaxations were at a fixed lattice, at 420 eV on a 2×2×2 Γ-centred mesh. The pairs' began shaken, and any symmetry that they nearly ended with was then made exact. The guests' values are from final single points at 500 eV, on a 3×3×3 Γ-centred mesh, with Gaussian smearing of 0.2 eV extrapolated to none. The denser mesh is 5×5×5 Γ-centred, with r²SCAN's density held, so VASP warns of its stress and forces, which aren't used. The potential relaxed 37 placings of the pair, and r²SCAN 3 of those: the nearest few, and the potential's lowest. So a lower form, or a bound one further apart, can have been missed. Sites are compared without the correction for images, with a replaced atom going to the bulk. No run with a guest had spin.", "definitions": "A binding energy is the total energy of the two lone guests' cells, less that of the pair's cell and the perfect one, so it's positive where they attract. It's corrected for each cell's elastic energy with its periodic images, by point dipoles in an anisotropic continuum, from r²SCAN's stresses and stiffness in all three methods. Each guest is on the site that r²SCAN found lowest for it alone, of those listed as tried, and may shift in a pair. Only the lowest place of each sort is given, and another, such as a second kind of void, can lie within 0.03 eV. The host lacks only the atoms that the guests replace. No further vacancy, antisite or third guest takes part, and nothing precipitates, though any of those may lie far lower. Spins are collinear, with no spin–orbit coupling. A relaxation volume is that by which the free crystal would swell, and a moment is that in the atom's own sphere. A guest's neighbours are the host's atoms up to 0.35 Å beyond its nearest. A lone guest's offset of under 0.1 Å from its site may only be left from a shaken start.", "lab_check": "Pairs of a substitutional and an interstitial guest missed our mark against measurements. For O with Ti, V and Ta in Nb, r²SCAN binds too weakly by 0.19, 0.14 and 0.24 eV (27, 25 and 80%), so its mean error is 37% of their mean binding, where the mark was 30%. The signs and the order are right. Those measurements (Lauf and Altstetter, Acta Metall. 27, 1979) rest on a model of trapping in alloys of a few per cent. No other host, and no interstitial but O, was checked.", "known_errors": "The cell's size is probably the largest error. Going from 108 to 256 atoms moved r²SCAN's binding energy of the closest pair by 0.004 eV (2%) for Al–Al in Cu and 0.005 (10%) for Cu–Cu in Al, but by 0.08 (48%) for Ti–O in Al, whose greatest fell by 0.06 (60%). So one of under about 0.1 eV may be the cell's, even where the methods agree. Relaxing at the coarser settings can leave 0.02 eV, which is 20% of a weak binding of 0.1 eV. In five cases, denser meshes moved r²SCAN's by up to 0.024 eV (at most 14% of a case's largest), and the other two methods', with the shared correction, by up to 0.04 (at most 42%). In two, a higher cutoff with harder datasets moved them by up to 0.008 eV (5%). Those tests moved a lone guest's relaxation volume by up to 1.3 Å³ (20%). A harder search with the same potential, from another seed, found no lower pair in 6 of 6 cases. All these tests were in Al or Cu, but for one of the self-consistent mesh in Mo. Halving the smearing moves a binding energy by 0.005 eV on average (5% of a weak one), and by up to 0.025. No second code has repeated these values.", "host's_volume_per_atom_Å³": {"r²SCAN": 15.7, "PBEsol": 15.36, "RPBE": 16.04}, "lone_guests_in_r²SCAN": {"Cu": {"site": "in place of Mo", "neighbours_Å": "8 Mo at 2.75", "off_its_site_Å": 0.0, "Bader_charge": -0.39, "relaxation_volume_Å³": -3.0, "principal_elastic_dipoles_eV": [-5.0, -5.0, -5.0]}, "B": {"site": "between the sites", "other_sites_tried_eV_above_it": {"off-centre in a vacancy of Mo": 0.4}, "neighbours_Å": "2 Mo at 1.99, 4 Mo at 2.21", "Bader_charge": -1.0, "relaxation_volume_Å³": 10.0, "principal_elastic_dipoles_eV": [11.3, 11.3, 28.1]}}, "pairs": [{"distance_Å": 1.87, "binding_energy_eV": {"r²SCAN": 1.052, "PBEsol": 1.049, "RPBE": 0.858}, "of_which_the_corrections_eV": {"for_images": -0.03, "to_the_densest_mesh": -0.018}, "r²SCAN": {"shared_neighbours": 0, "change_in_relaxation_volume_Å³": -2.3, "host's_largest_move_Å": 0.33, "Cu": {"neighbours_Å": "4 Mo at 2.57, 1 Mo at 2.69", "off_its_site_Å": 0.47, "Bader_charge": -0.4}, "B": {"neighbours_Å": "1 Mo at 2.09, 4 Mo at 2.20", "Bader_charge": -0.86}}}, {"distance_Å": 2.05, "binding_energy_eV": {"r²SCAN": 0.001, "PBEsol": -0.029, "RPBE": -0.051}, "of_which_the_corrections_eV": {"for_images": -0.014, "to_the_densest_mesh": 0.008}, "r²SCAN": {"shared_neighbours": 2, "change_in_relaxation_volume_Å³": 0.0, "host's_largest_move_Å": 0.39, "Cu": {"neighbours_Å": "2 Mo at 2.70, 4 Mo at 2.76, 4 Mo at 3.05", "off_its_site_Å": 0.06, "Bader_charge": -0.26}, "B": {"neighbours_Å": "2 Mo at 1.99, 2 Mo at 2.20", "Bader_charge": -0.82}}}, {"distance_Å": 3.51, "binding_energy_eV": {"r²SCAN": 0.116, "PBEsol": 0.119, "RPBE": 0.117}, "of_which_the_corrections_eV": {"for_images": -0.015, "to_the_densest_mesh": -0.003}, "r²SCAN": {"shared_neighbours": 2, "change_in_relaxation_volume_Å³": 0.1, "host's_largest_move_Å": 0.43, "Cu": {"neighbours_Å": "2 Mo at 2.74, 2 Mo at 2.76, 4 Mo at 2.77", "off_its_site_Å": 0.03, "Bader_charge": -0.37}, "B": {"neighbours_Å": "1 Mo at 1.98, 1 Mo at 1.99, 2 Mo at 2.20, 2 Mo at 2.21", "Bader_charge": -1.01}}}], "greatest_binding_energy_of_these_eV": {"r²SCAN": 1.052, "PBEsol": 1.049, "RPBE": 0.858}, "the_methods'_agreement": {"the_closest_form": "attracts in r²SCAN, PBEsol and RPBE", "each_method's_lowest_form": "attracts in r²SCAN, PBEsol and RPBE", "methods_that_prefer_another_form_than_r²SCAN's_by_over_0.02_eV": "none"}, "pairing_constant": {"about": "The number of pairs over the product of the lone guests' numbers, all three counted per host atom, in a dilute solution at equilibrium. It's summed over the listed forms that bind, each by its number of orientations, and has no vibrational or magnetic entropy, so it's good only to an order of magnitude at best. It's less sure where a lone guest rattles on its site, as F does in Cu, whose 24 orientations could as well count as one. The guests may not move fast enough to reach it.", "log10_at_100_°C": {"r²SCAN": 14.5, "PBEsol": 14.5, "RPBE": 11.9}, "log10_at_400_°C": {"r²SCAN": 8.2, "PBEsol": 8.2, "RPBE": 6.7}}, "atoms_near_r²SCAN's_lowest_pair_Å": "Cu 0.00 0.00 0.00; B 0.00 -1.87 0.00; Mo 0.00 -3.96 0.00; Mo -1.55 -2.06 1.55; Mo 1.55 -2.06 -1.55; Mo 1.55 -2.06 1.55; Mo -1.55 -2.06 -1.55; Mo 1.63 1.16 1.63; Mo -1.63 1.16 1.63; Mo -1.63 1.16 -1.63; Mo 1.63 1.16 -1.63; Mo 0.00 2.69 0.00; Mo 3.12 -0.45 0.00; Mo -3.12 -0.45 0.00; Mo 0.00 -0.45 3.12; Mo 0.00 -0.45 -3.12", "doubts": ["Some of these results are doubtful; see the notes after them."], "notes_on_the_results": {"doubts": ["r²SCAN's binding energy is still +0.12 eV in the farthest form, so further shells, and the guests' periodic images, may matter too."]}, "run_times": ["a reference's energy against its size, by r²SCAN in VASP (1 atoms): 62 s on 32 vCPUs (AMD EPYC).", "a reference's energy against its size, by PBEsol in VASP (1 atoms): 46 s on 32 vCPUs (AMD EPYC).", "a reference's energy against its size, by RPBE in VASP (1 atoms): 48 s on 32 vCPUs (AMD EPYC).", "a relaxation by r²SCAN at the quick settings, in VASP, 9 runs (108 to 109 atoms): 2,053 to 39,574 s each on 32 vCPUs (AMD EPYC, Intel Xeon).", "the strained host, for its stiffness, by r²SCAN in VASP, 6 runs (1 atoms): 311 to 1,766 s each on 32 vCPUs (AMD EPYC).", "tests of the perfect cell for a distortion and a moment, by r²SCAN in VASP (108 atoms): 12,443 s on 32 vCPUs (AMD EPYC).", "a single point by r²SCAN at the final settings, and on a denser mesh with its density held, in VASP, 8 runs (108 to 109 atoms): 4,331 to 14,847 s each on 32 vCPUs (AMD EPYC, Intel Xeon).", "a search with the learned potential PET-MAD, 6 runs: 21 to 103 s each on 8 vCPUs (AMD EPYC, Intel Xeon).", "a single point by PBEsol at the final settings, in VASP, 6 runs (108 to 109 atoms): 833 to 2,609 s each on 32 vCPUs (AMD EPYC, Intel Xeon).", "a single point by RPBE at the final settings, in VASP, 6 runs (108 to 109 atoms): 1,306 to 2,811 s each on 32 vCPUs (AMD EPYC, Intel Xeon)."]}